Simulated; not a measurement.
{"formula": "LuAu2", "space_group": "I4/mmm", "property": "relaxed structure and ground state", "method": {"name": "r²SCAN", "program": "ABINIT 10.8.3", "in_general": "The crystal is relaxed with density functional theory in ABINIT, a plane-wave PAW code, using r²SCAN, a meta-GGA functional, with spin. DFT starts from a learned potential's guess (PET-MAD or PET-OMat) where that lies near the starting structure, and from the starting structure too where the guess goes far. A few collinear magnetic orders are tried wherever a moment survives, and the relaxation keeps the starting symmetry unless such an order lowers it. All this is at 0 K, for perfectly ordered crystals, without zero-point energy, spin–orbit coupling, a Hubbard U or long-range dispersion forces. ABINIT's PAW files are the JTH set, which was made with PBE."}, "structure": {"cell": {"a": 3.653, "c": 8.936}, "sites": [["Lu", "2a", 0, 0, 0], ["Au", "4e", 0, 0, 0.3353]], "relaxed_in": "r²SCAN", "starting_structure": "a calculated one from the Materials Project", "before_relaxation": {"space_group": "I4/mmm", "cell": {"a": 3.645, "c": 8.897}, "sites": [["Lu", "2a", 0, 0, 0], ["Au", "4e", 0, 0, 0.3361]]}}, "values": {"volume_Å3_per_atom": 19.88, "density_g_per_cm3": 15.84, "formation_energy_eV_per_atom": -0.902, "band_gap_eV": 0.0, "magnetic_order": "none"}, "notes_on_the_results": {"notes": ["Relaxed LuAu₂: space group I4/mmm, 3 atoms in the primitive cell, 19.88 Å³ per atom, 15.84 g/cm³", "Neighbours: Lu has 10 Au (8 at 2.97 and 2 at 3.00 Å). Au has 5 Au (1 at 2.94 and 4 at 3.00 Å) and 5 Lu (4 at 2.97 and 1 at 3.00 Å). The shortest Lu–Lu distance is 3.65 Å.", "Formation energy: −0.902 eV per atom, from hcp Lu (space group P6_3/mmc) and fcc Au (space group Fm-3m).", "Magnetism: no moments. No lower state came from starting with parallel spins.", "Band gap (r²SCAN): none, so it is a metal. The density of states at the Fermi level, averaged over about 0.1 eV, is 0.32 per eV per atom."]}, "run_times": {"this_calculation": ["ABINIT, r²SCAN single point, 3 runs (3 atoms, light settings): from 77 s (400 k-points) to 4.0 min (400 k-points, spin-polarised) on 16 vCPUs (Intel Xeon), summing to 7.9 min.", "The learned potential PET-OMat, finite-difference Hessian to precondition DFT's relaxation, 2 runs (3 atoms): 10 to 12 s each on 4 vCPUs (AMD EPYC).", "ABINIT, r²SCAN relaxation, 2 runs (3 atoms, 2 steps): 2.1 min (400 k-points) and 5.9 min (1,944 k-points) on 16 vCPUs (AMD EPYC).", "ABINIT, r²SCAN single point with band energies (3 atoms, 864 k-points, bands at 172 k-points): 2.4 min on 16 vCPUs (AMD EPYC).", "Together these used 4.9 vCPU-hours."]}}